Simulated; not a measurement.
{"formula": "BiCdS2Br", "space_group": "C2/m", "property": "point defect", "of": {"defect": "Sn on Bi's site"}, "method": {"name": "r²SCAN supercell at one k-point, searched from several starting structures in PBEsol, corrected for its size, and set against HSE06's band edges", "program": "VASP 6.6.1, with our DFT code for the band edges and the permittivity, and pydefect 0.10.1 for the correction"}, "notes": ["Charges from +1 to −1 were calculated, in a supercell of 50 atoms whose images lie 9.7 Å apart. There, at one mean-value k-point, away from Γ, VASP relaxed nine defect structures with PBEsol, and then, with r²SCAN, the best at each charge that the defect held. A relaxation stops, often at its first step in the second functional, once it is predicted to gain under 4 meV more in the first or 8 meV in the second, and that gain is counted. One that runs out of steps may have up to 50 meV left. The size correction (after Kumagai and Oba) uses a static permittivity of 15 to 53 by axis.", "Only the nearest neighbours are listed, so longer bonds may be left out. In such a compound of Bi, HSE06's gap may be too wide as well as too narrow, and the levels' depths err with it. The edges' error also passes into the formation energies of charged states, and of those with a shallow or localised carrier.", "The remaining notes are on the crystal's structure and ground state.", "Without spin–orbit coupling, the gap in r²SCAN of a compound of Pb, Bi or Po can be far wider than the real one, as it is in PbTe and Bi₂Te₃.", "With spin–orbit coupling a gap in r²SCAN is usually too narrow, so it needn't be nearer the real one than the gap without."], "values": {"host_band_gap_eV": 2.58, "stable_charges": [1, -1], "further_charges_may_be_stable": true, "transition_levels": [{"charges": "+1/-1", "above_valence_band_eV": 1.13, "below_conduction_band_eV": 1.45}], "formation_energy_with_fermi_level_at_valence_band_top_eV": {"+1": -0.43, "0": 0.77, "-1": 1.82}, "formation_energy_with_fermi_level_in_mid_gap_eV": 0.53, "growth_for_these_energies": {"favours_the_defect": "most", "chemical_potentials_from_elements_at_0_K_eV": {"Sn": -0.47, "Bi": -0.37}, "in_equilibrium_with": ["Br₂ gas at 1000 K and 1 bar", "solid CdS from the Materials Project", "solid SnS from the Materials Project"]}, "capture_of_a_carrier": {"charge_before": 0, "captures": "electron", "zero_phonon_line_eV": 1.53, "relaxation_energy_eV": 0.62, "mean_phonon_energy_meV": 24, "huang_rhys_factor": 25.5, "classical_barrier_to_nonradiative_capture_eV": 0.33, "emission_peak_if_radiative_eV": 0.91, "emission_width_at_300_K_eV": 0.44}}, "structure": {"cell": {"a": 13.073, "b": 4.03, "c": 9.656, "beta": 91.58}, "sites": [["Bi", "4i", 0.283, 0, 0.1941], ["Cd", "2a", 0, 0, 0], ["Cd", "2c", 0, 0, 0.5], ["S", "4i", 0.0812, 0, 0.7564], ["S", "4i", 0.3563, 0, 0.9464], ["Br", "4i", 0.3625, 0, 0.57]], "relaxed_in": "r²SCAN", "starting_structure": "a measured one from the Crystallography Open Database"}, "ground_state": {"method": "r²SCAN", "program": "our DFT code", "energy_above_hull_meV_per_atom": 0, "magnetic_order": "none"}, "notes_on_the_results": {"notes": ["Aligned by the mean electrostatic potential, HSE06's valence-band top lies 0.36 eV below r²SCAN's, and its conduction-band bottom 0.09 eV above r²SCAN's, whose gap is 2.13 eV with the supercell's settings. These values leave out spin–orbit coupling, which narrows the ground state's gap by 0.43 eV. Unless it is said below, a deep level stays put while those edges move, so its depth changes by that edge's shift.", "The level (+1/−1) takes more than one electron at once, but there the charge 0 lies 0.07 eV higher, so near that a negative U isn't shown.", "At a charge of −1, it has 5 S at 2.67 to 3.10 Å, where Bi had 5 S at 2.60 to 3.01 Å. At a charge of +1, it has 5 S at 2.40 to 2.59 Å, where Bi had 5 S at 2.60 to 3.01 Å, and lies 0.6 Å off the site.", "At a charge of 0 the defect can capture an electron from the conduction-band bottom, which frees 1.53 eV. The atoms then move, by 5.0 amu^½ Å in mass-weighted distance, and give 0.62 eV to phonons, so the emission peaks at 0.91 eV. Of that relaxation, 0.18 eV is the correction for the cell's size, mostly for the ions' polarisation beyond it. The motion and its forces are only those within the cell. By the forces that set off that motion, the phonons' mean energy is 24 meV, and so the Huang–Rhys factor is 25. That makes the band 0.29 eV wide at half its height in the cold, and 0.44 eV at 300 K. The two states' parabolas cross 0.33 eV up, which is the classical barrier to capture without light. Any error in HSE06's gap passes into these energies. This capture is at the level (0/−1), 1.05 eV above the valence-band top and 1.53 eV below the conduction-band bottom. That isn't among the levels above, since the state at a charge of 0 misses being stable by 0.07 eV where it comes nearest. In that state, with one unpaired electron and 37% of the atoms' spin on one Sn, it has 5 S at 2.51 to 2.89 Å, where Bi had 5 S at 2.60 to 3.01 Å, and lies 0.3 Å off the site. Stiff modes rule the phonons' mean energy, so the Huang–Rhys factor is a lower bound. In our tests in GaN, this method's emission peaks were 0.15 to 0.9 eV too low.", "Br₂ is taken as no richer than at 1000 K and 1 bar, and all else is at 0 K. With the Fermi level less than 0.43 eV above the valence-band top, or less than 0.76 eV below the conduction-band bottom, its energy is below zero, so it would form until it had pushed the Fermi level back."], "on_the_method": {"known_error": "Twenty donors' levels were 0.15 eV from measured ones on average, but the seven deeper than 0.1 eV were 0.4 off and the worst 1.4; formation energies were 0.5 eV off for Schottky and Frenkel pairs, nearly all in halides, and a like calculation of neutral oxygen vacancies was 0.8 eV off."}}, "run_times": {"this_property": ["Our DFT code, r²SCAN single point, 2 runs (10 atoms): 8 s (40 k-points) and 15 s (162 k-points) on 4 vCPUs (AMD EPYC).", "Our DFT code, HSE06 single point with band energies (10 atoms, 48 k-points, bands at 1 k-point): 42 s on 16 vCPUs (AMD EPYC).", "Our DFT code, r²SCAN single point with band energies (10 atoms, 96 k-points, bands at 4 k-points): 19 s on 4 vCPUs (Intel Xeon).", "Our DFT code, r²SCAN DFPT Γ-point phonons, permittivity and Born charges with their ground state (10 atoms, 60 k-points, further k-points of its own for the field's response): 53 s on 16 vCPUs (AMD EPYC).", "pydefect, finite-size charge corrections, 17 runs: 2 to 3 s each on 4 vCPUs (AMD EPYC), summing to 37 s.", "Its runs, timed or not, include those on the perfect crystal, and any on an element, but not those behind its hull of competing phases."]}}